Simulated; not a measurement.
{"formula": "K2FeGeTe4", "space_group": "I-42m", "property": "orbital make-up of the electronic states", "method": {"name": "r²SCAN+rVV10, with Löwdin's projections of the states", "program": "our DFT code", "known_error": "In our tests on 61 crystals, our DFT code and VASP agreed within 0.05 eV on a centre and 1 point on a share nine times in ten, but another choice of orbitals often changes a share by 10 to 60% of itself, and typically moves a centre by 0.1 eV, or by 0.3 for an early metal's d and 0.7 for a metal's p."}, "notes": ["Our DFT code projects the states on free atoms' orbitals, made orthogonal by Löwdin's method, and our own script averages over energy, so counts and shares are approximate.", "A shell's centre is the mean energy of the middle 80% of its filled states, over all its element's atoms, and its marks are the means around their 10% and 90% points. Its count includes its share of the bonds, so a formally empty shell has one too.", "Energies are from the valence-band top, and states are counted down to −12 eV, or −17 for K 3p, Ge 4s, Ge 4p, Te 5s and Te 5p. A shell may have gaps between its marks, so its centre is a mean and needn't be a level. Weight in a distant band can pull a mark far out, and the centre too.", "The shares of the highest filled and the lowest empty state are means over any states that are degenerate with them. Those within 0.3 eV can differ, since a flatter band nearby can outweigh that state.", "The rest of the states lies in shells that aren't named, such as most elements' outer s, or in no orbital, as between the atoms. Most metals' empty p shells aren't projected on, so their neighbours' counts and shares take in part of that weight.", "These states are calculated without spin–orbit coupling, which would split Te 5p.", "The remaining notes are on the crystal's structure and ground state.", "r²SCAN+rVV10 can choose the wrong magnetic order, or give one to a crystal that really has none."], "caution": "The crystal's structure or ground state is in some doubt; see the notes after the results.", "values": {"filled_shells": {"K 3p": {"electrons_per_atom": 6.0, "centre_eV": -14.53, "lower_mark_eV": -14.8, "upper_mark_eV": -14.4}, "Fe 3d": {"electrons_per_atom": 6.4, "centre_eV": -3.33, "lower_mark_eV": -4.4, "upper_mark_eV": -0.6}, "Ge 4s": {"electrons_per_atom": 1.5, "centre_eV": -9.26, "lower_mark_eV": -12.5, "upper_mark_eV": -5.6}, "Ge 4p": {"electrons_per_atom": 2.4, "centre_eV": null, "lower_mark_eV": null, "upper_mark_eV": -2.4}, "Te 5s": {"electrons_per_atom": 1.8, "centre_eV": -10.97, "lower_mark_eV": -12.3, "upper_mark_eV": -7.4}, "Te 5p": {"electrons_per_atom": 4.7, "centre_eV": -2.39, "lower_mark_eV": -4.6, "upper_mark_eV": -1.0}}, "shares_within_0.3_eV_of_the_valence_band_top_percent": {"Fe 3d": 78, "Te 5p": 12, "Ge 4s": 4, "Ge 4p": 1, "Te 5s": 1, "the rest": 4}, "shares_within_0.3_eV_of_the_conduction_band_bottom_percent": {"Fe 3d": 49, "Te 5p": 30, "Ge 4s": 13, "Te 5s": 1, "Ge 4p": 1, "the rest": 7}, "shares_of_the_highest_filled_state_percent": {"Fe 3d": 81, "Te 5p": 12, "Ge 4s": 2, "Ge 4p": 1, "Te 5s": 1, "the rest": 3}, "shares_of_the_lowest_empty_state_percent": {"Te 5p": 55, "Ge 4s": 28, "Fe 3d": 2, "the rest": 15}, "other_spins_edge_below_the_valence_band_top_eV": 0.32, "other_spins_edge_above_the_conduction_band_bottom_eV": 0.25, "top_and_bottom_have_opposite_spins": true}, "structure": {"cell": {"a": 8.484, "c": 7.026}, "sites": [["K", "4c", 0, 0.5, 0], ["Fe", "2a", 0, 0, 0], ["Ge", "2b", 0, 0, 0.5], ["Te", "8i", 0.1644, 0.1644, 0.2526]], "relaxed_in": "r²SCAN+rVV10", "starting_structure": "a calculated one from the Alexandria database"}, "ground_state": {"method": "r²SCAN+rVV10", "program": "our DFT code", "energy_above_hull_meV_per_atom": 20, "magnetic_order": "ferromagnetic"}, "notes_on_the_results": {"notes": ["Part of Ge 4p lies far down, among the s bands, which pull its lower mark down to −11.1 eV, and can pull its centre too, which comes out at −4.89 eV, so neither is given as a value.", "The highest energy at which K 3p holds most of the states is −14.34 eV, and the next band begins 1.60 eV above that.", "The remaining notes are on the crystal's structure and ground state.", "A distortion to a lower symmetry shifts atoms by up to 0.02 Å, which is averaged out in the structure that is given.", "Calculated moments can open a gap as narrow as this crystal's in one that is really a metal, as r²SCAN's do in TaSe₂, though a real gap may also be wider."]}, "run_times": {"this_property": ["Our DFT code, r²SCAN+rVV10 single point with density of states (16 atoms, 75 k-points, 405-point k-mesh for the density of states, spin-polarised): 5.7 min on 16 vCPUs (Intel Xeon)."]}}